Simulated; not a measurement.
{"title": "Diffusion of Bi through W, by vacancies", "series": ["Bi in elemental metals, on the host's site", "Guests in W, on the host's site"], "method": "Plane-wave PAW DFT in our DFT code, in a neutral periodic cell of the ideal crystal, of fixed size, at 0 K, with no zero-point energy or spin–orbit coupling. The learned potential PET-OMat-S 1.0 proposed starting structures, and gives none of the values. r²SCAN relaxed them with quicker settings: a 2×2×2 k-mesh, a smearing of 0.2 eV, coarser grids, larger cores for a host's late metals, and plane waves that fade out around 390 eV. r²SCAN's energies are single points at those structures, on a 5×5×5 mesh (interpolated from a coarser one) with that cutoff at 390 eV and a search for lower electronic and magnetic states, and are extrapolated from a smearing of 0.1 eV to none. PBEsol, RPBE and optB86b-vdW gave single points on the coarse mesh, with spin only where r²SCAN has moments and with those structures stretched to each one's own lattice, and take r²SCAN's correction for the mesh.", "search": "The potential found 3 forms and tried 29 paths between them. r²SCAN then made 4 relaxations, screened the saddles that could matter by single points, and made 2 climbing-image elastic bands, from bent starts. No saddle's vibrations were calculated. The search allows one vacancy, within 5.0 Å of the guest, and at most one host atom on a wrong site, so it leaves out clusters of vacancies. This is diffusion through the perfect lattice, while in a real film grain boundaries are often much faster.", "definitions": "The migration barrier is the highest saddle of the lowest path found on which the guest can travel without end, over the defect's lowest form. The pair has to travel as a whole, so the vacancy must also get round the guest, or leave it and come back. A binding energy is positive where the two attract. The activation energies are the highest saddle over the lone guest on its site, with and without the cost of making the vacancy, and hold at low temperature while few guests are paired. But where a vacancy costs less than the binding energy, most guests on these sites are paired in equilibrium, so the one with equilibrium vacancies counts from the pair, and equals the migration barrier. Clusters aren't allowed for. A guest that prefers another sort of site has to pay that difference too. A removed host atom joins the host. A relaxation volume is by how much the defect would swell a free crystal, and directions are on the conventional cell's three axes.", "known_errors": "Against measurements, the main method's activation energies were 7% off on average (0.23 eV, and at worst 32% too low, for Pt in Pt) for self-diffusion in 9 metals, and 6% off on average (0.22 eV, and at worst 17% too high, for Al in Zr) for 14 solutes in Ni, W, Ti and Zr. Differences between guests in one host were off by 0.28 eV, which is 74% of their mean size, and 10 of the 11 over 0.3 eV had the right sign. That misses our mark for the differences. The barrier wasn't checked apart from the other terms. In tests, a final mesh 1.6 times as dense moved 9 barriers by 0.01 eV on average (0.4% of their size, and 0.03 eV at most), and 21 vacancies' formation energies by 0.03 eV on average (1.4% of their size, and 0.13 eV at most). Cells of twice the size moved 14 barriers by 0.09 eV on average (3.0% of their size, and 0.39 eV at most), and 12 vacancies' formation energies by 0.07 eV on average (2.3% of their size, and 0.29 eV at most). VASP in our DFT code's place moved 7 barriers by 0.01 eV on average (0.3% of their size, and 0.02 eV at most), and 4 vacancies' formation energies by 0.01 eV on average (0.3% of their size, and 0.02 eV at most). The search can miss a lower path or form. Of 53 routes that a test searched again, twice as hard and with other potentials, 4 ended with a saddle or a resting form over 0.1 eV lower, and 2 with one that much higher, by up to 23% of the barrier. Binding energies are less sure in proportion. The denser mesh moved 7 of them by 0.03 eV on average (9% of their size, and 0.06 eV at most), and the larger cells moved 10 by 0.04 eV (10%, and 0.14 eV at most).", "host": {"name": "W", "structure": "body-centred cubic", "space_group": "Im-3m (229)", "r²SCAN lattice constants, Å": [3.169, 3.169, 3.169], "r²SCAN bulk modulus, GPa": 319, "supercell": "108 sites, at least 13.44 Å from their images"}, "values": {"migration barrier, eV": {"r²SCAN": 2.66, "PBEsol": 2.47, "RPBE": 2.4, "optB86b-vdW": 2.42}, "vacancy's formation energy, eV": {"r²SCAN": 3.61, "PBEsol": 3.41, "RPBE": 3.24, "optB86b-vdW": 3.27}, "activation energy with equilibrium vacancies, eV": {"r²SCAN": 4.83, "PBEsol": 4.59, "RPBE": 4.32, "optB86b-vdW": 4.42}, "binding energy of the lowest pair, eV": {"r²SCAN": 1.44, "PBEsol": 1.29, "RPBE": 1.33, "optB86b-vdW": 1.27}, "activation energy at a fixed concentration of vacancies, eV": {"r²SCAN": 1.22, "PBEsol": 1.18, "RPBE": 1.08, "optB86b-vdW": 1.15}, "r²SCAN binding energy of a pair 4.48 Å apart, partly with the quicker settings, eV": 0.17, "the path's highest hop that moves the guest": {"in which": "the guest moves 1.9 Å", "its top over the lowest pair, eV": {"r²SCAN": 0.31, "PBEsol": 0.23, "RPBE": 0.2, "optB86b-vdW": 0.21}}, "directions": "That barrier is for travel in all three dimensions.", "agreement": "r²SCAN, PBEsol, RPBE and optB86b-vdW put the migration barrier from 2.40 to 2.66 eV, a spread of 10% of r²SCAN's value."}, "rates": {"about": "Each is log₁₀ of a rate in s⁻¹, as ν exp(−E/kT) with that functional's energy. ν is 3.1 THz, the frequency in a sine-shaped well of the limiting hop's r²SCAN height, length and mass. That leaves out the entropy and the number of equivalent hops, which can add two or more decades, and an error of 0.1 eV is 0.75 decades at 400 °C.", "one pair's passages over the highest saddle": {"100 °C": {"r²SCAN": -23.5, "PBEsol": -20.9, "RPBE": -20.0, "optB86b-vdW": -20.2}, "400 °C": {"r²SCAN": -7.4, "PBEsol": -6.0, "RPBE": -5.5, "optB86b-vdW": -5.6}, "800 °C": {"r²SCAN": -0.0, "PBEsol": 0.9, "RPBE": 1.2, "optB86b-vdW": 1.1}}, "one guest atom's, with equilibrium vacancies": {"100 °C": {"r²SCAN": -52.8, "PBEsol": -49.5, "RPBE": -45.8, "optB86b-vdW": -47.2}, "400 °C": {"r²SCAN": -23.7, "PBEsol": -21.9, "RPBE": -19.8, "optB86b-vdW": -20.6}, "800 °C": {"r²SCAN": -10.2, "PBEsol": -9.1, "RPBE": -7.8, "optB86b-vdW": -8.3}}}, "the lowest form, in r²SCAN": {"form": "The guest is on a site of W, 0.42 Å from its centre. Empty site: W (2.3 Å from the guest).", "guest's nearest atoms' distances, Å": {"W": [2.75, 2.75, 2.75, 2.95, 2.95, 2.96, 2.98, 2.98, 2.98, 3.15, 3.43, 3.43, 3.43]}, "guest's Bader charge, e": -0.2, "guest's Bader volume, Å³": 20.7, "guest's moment, μB": 0.0, "relaxation volume, Å³": 0.7, "atoms around the guest (x y z from it, Å)": "W -1.40 1.90 -1.40; W -1.40 -1.40 1.90; W 1.90 -1.40 -1.40; W 1.85 -1.36 1.85; W 1.85 1.85 -1.36; W -1.36 1.85 1.86; W -2.96 0.25 0.25; W 0.25 0.25 -2.96; W 0.25 -2.96 0.25; W 1.82 1.82 1.82; W 0.25 3.41 0.25; W 0.25 0.25 3.41; W 3.41 0.25 0.25"}, "the highest saddle, in r²SCAN": {"on a hop in which": "an atom of W moves 2.67 Å", "that atom's nearest atoms' distances, Å": {"W": [2.61, 2.7, 2.7, 2.71, 2.71, 2.82, 3.16, 3.17], "Bi": [3.08]}, "guest's nearest atoms' distances, Å": {"W": [2.79, 2.79, 2.79, 2.87, 2.88, 2.88, 2.97, 3.05, 3.08, 3.12, 3.12, 3.28, 3.3, 3.3]}, "guest's Bader charge, e": -0.23, "guest's Bader volume, Å³": 19.6, "guest's moment, μB": 0.0, "relaxation volume, Å³": 1.7, "atoms around the guest (x y z from it, Å)": "W 1.76 -1.52 -1.53; W -1.53 -1.52 1.76; W -1.53 1.77 -1.53; W 1.74 -1.50 1.74; W 1.74 1.73 -1.50; W -1.50 1.73 1.74; W 1.71 1.71 1.72; W 0.10 -3.05 0.10; W -2.07 -0.94 -2.08; W -3.11 0.15 0.16; W 0.16 0.15 -3.11; W 0.11 3.28 0.11; W 0.12 0.12 3.29; W 3.29 0.12 0.11"}, "path": {"about": "Energies here are r²SCAN's with the quicker settings, over form A, which is the lowest with the final ones. These hops can be repeated without end, and each round advances the guest by 0.91 Å along [1 -1 1] on average.", "forms": {"A": {"energy, eV": 0.0, "form": "The guest is on a site of W, 0.42 Å from its centre. Empty site: W (2.3 Å from the guest)."}, "B": {"energy, eV": 1.27, "form": "The guest is on a site of W, 0.03 Å from its centre. Empty site: W (4.5 Å from the guest)."}}, "hops": [{"from": "A", "to": "B", "in which": "an atom of W moves 2.67 Å", "top, eV": 2.63}, {"from": "B", "to": "A", "in which": "an atom of W moves 2.67 Å", "top, eV": 2.63}, {"from": "A", "to": "A", "in which": "the guest moves 1.9 Å", "top, eV": 0.31}]}, "run_times": ["r²SCAN relaxation of the perfect supercell, in our DFT code (108 atoms): 88 s on 16 vCPUs (AMD EPYC).", "r²SCAN single points at the full cutoff, on the fine mesh with a search for lower electronic states, and on the coarse mesh, in our DFT code, 2 runs (107 to 108 atoms): 677 to 700 s each on 16 vCPUs (AMD EPYC).", "single points in PBEsol, RPBE, optB86b-vdW, in our DFT code, 2 runs (107 to 108 atoms): 167 to 211 s each on 8 vCPUs (AMD EPYC).", "relaxations of a reference crystal or molecule in each functional, in our DFT code, 4 runs (1 to 6 atoms): 4 to 50 s each on 8 vCPUs (AMD EPYC, Intel Xeon 6975P-C).", "a search for forms and paths with the learned potential PET-OMat-S 1.0, which only proposes structures (107 atoms): 294 s on 8 vCPUs (AMD EPYC).", "a stretch of the search for the lowest path, which is many r²SCAN relaxations and elastic bands, in our DFT code (107 atoms): 52 s on one H100.", "r²SCAN single points at the full cutoff, on the fine mesh with a search for lower electronic states, and on the coarse mesh, in our DFT code, 4 runs (107 to 108 atoms): 36 to 45 s each on one H100.", "single points in PBEsol, RPBE, optB86b-vdW, in our DFT code, 2 runs (107 to 108 atoms): 11 to 20 s each on one H100.", "a search for single sites' forms with the learned potential PET-OMat-S 1.0, which only proposes structures, 2 runs (107 to 108 atoms): 52 to 94 s each on 4 vCPUs (AMD EPYC).", "r²SCAN relaxations of one site, in our DFT code, 2 runs (107 to 108 atoms): 162 to 191 s each on 8 vCPUs (AMD EPYC, Intel Xeon 6975P-C)."]}